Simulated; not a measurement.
{"formula": "Y2Pd5Pt5", "space_group": "Pmmm", "property": "Bader charges", "method": {"name": "r²SCAN, with Bader's analysis of the density", "program": "our DFT code", "known_error": "In our tests on over 100 crystals, our DFT code's and VASP's mean charges of an element differed by 0.01 e in the median, and by about 0.3 e at most, in perchlorates, where our DFT code's match a calculation with all the electrons."}, "notes": ["Sites are numbered by element in the order of the structure's list, and are given only where an element's atoms differ by 0.05 e or more.", "A Bader charge is not an oxidation state: in a salt it's usually smaller, and in an alloy it also counts how the atoms share the space.", "Our own script averages the atoms' charges, and gives any maximum of the density on a bond between two like atoms of a non-metal or metalloid to those atoms.", "Electrons between the atoms, as in an electride, count as an atom's unless the density has a maximum there.", "The values leave out spin–orbit coupling."], "values": {"mean_charges_e": {"Y": 1.95, "Pd": -0.29, "Pt": -0.49}, "charges_of_unlike_sites_e": {"Pd1": -0.24, "Pd2": -0.33, "Pd3": -0.28, "Pt1": -0.44, "Pt2": -0.5}, "mean_basin_volumes_Å3": {"Y": 15.4, "Pd": 16.9, "Pt": 19.8}}, "structure": {"cell": {"a": 4.459, "b": 5.274, "c": 9.108}, "sites": [["Y", "1a", 0, 0, 0], ["Y", "1g", 0, 0.5, 0.5], ["Pd", "1d", 0.5, 0, 0.5], ["Pd", "2q", 0, 0, 0.3316], ["Pd", "2r", 0, 0.5, 0.1667], ["Pt", "1f", 0.5, 0.5, 0], ["Pt", "4v", 0.5, 0.2491, 0.2496]], "relaxed_in": "r²SCAN", "starting_structure": "a calculated one from the Alexandria database"}, "ground_state": {"method": "r²SCAN", "program": "our DFT code", "energy_above_hull_meV_per_atom": 40, "magnetic_order": "none"}, "run_times": {"this_property": ["Our DFT code, r²SCAN single point with Bader charges (12 atoms, 432 k-points): 34 s on 16 vCPUs (Intel Xeon)."]}}